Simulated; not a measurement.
{"formula": "Sr2Cu2NpS5", "space_group": "C2/m", "property": "Bader charges", "method": {"name": "r²SCAN, with Bader's analysis of the density", "program": "our DFT code", "known_error": "In our tests on over 100 crystals, our DFT code's and VASP's mean charges of an element differed by 0.01 e in the median, and by about 0.3 e at most, in perchlorates, where our DFT code's match a calculation with all the electrons."}, "notes": ["Sites are numbered by element in the order of the structure's list, and are given only where an element's atoms differ by 0.05 e or more.", "A Bader charge is not an oxidation state: in a salt it's usually smaller, and in an alloy it also counts how the atoms share the space.", "Our own script averages the atoms' charges, and gives any maximum of the density on a bond between two like atoms of a non-metal or metalloid to those atoms.", "The values leave out spin–orbit coupling.", "The remaining notes are on the crystal's structure and ground state.", "A partly filled 5f shell has several states in r²SCAN, and a calculation can end in one that is up to 0.1 eV per atom above the lowest, with another gap and another ranking of the magnetic orders.", "The ground state's moments on neptunium are the spins alone, without the orbital moments that spin–orbit coupling brings. The real moments on neptunium, and their order, may be quite different, or they may vanish.", "r²SCAN puts the filled 5f levels of neptunium too high and the empty ones too low, so the real gap may be much wider than r²SCAN's.", "r²SCAN can choose the wrong magnetic order, or give one to a crystal that really has none."], "caution": "The crystal's structure or ground state is in some doubt; see the notes after the results.", "structure": {"cell": {"a": 13.056, "b": 3.983, "c": 9.298, "beta": 116.16}, "sites": [["Sr", "4i", 0.172, 0, 0.6991], ["Cu", "4i", 0.4406, 0, 0.6993], ["Np", "2a", 0, 0, 0], ["S", "2d", 0, 0.5, 0.5], ["S", "4i", 0.1549, 0, 0.3072], ["S", "4i", 0.3848, 0, 0.0707]], "relaxed_in": "r²SCAN", "starting_structure": "a calculated one, made by putting other elements into a structure from the Materials Project or the Crystallography Open Database and relaxing it with the learned potential PET-OMat"}, "values": {"mean_charges_e": {"Sr": 1.55, "Cu": 0.47, "Np": 1.95, "S": -1.2}, "charges_of_unlike_sites_e": {"S1": -1.29, "S2": -1.15, "S3": -1.2}, "mean_basin_volumes_Å3": {"Sr": 18.7, "Cu": 13.2, "Np": 18.7, "S": 26.9}}, "ground_state": {"method": "r²SCAN", "program": "our DFT code", "energy_above_hull_meV_per_atom": 0, "magnetic_order": "antiferromagnetic", "kind_of_order_is_decided_in_this_method": false}, "notes_on_the_results": {"notes": ["The remaining notes are on the crystal's structure and ground state.", "The magnetic order is undecided, since the lowest states are too close to rank with confidence.", "The gap depends on the order: in r²SCAN and on the same k-points, another state, with a net moment of 3.0 μB per formula unit, has a gap that is 0.08 eV narrower."]}, "run_times": {"this_property": ["Our DFT code, r²SCAN single point with Bader charges (20 atoms, 120 k-points, spin-polarised): 36 s on 16 vCPUs (AMD EPYC)."]}}